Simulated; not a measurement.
{"series": "dissociative adsorption, as the site changes (reaction: SnCl₄(g) → SnCl₃* + Cl*; crystal: Ge; face: (001)-2×1; cover of the other sites: H; site's atoms: Ge and Sn)", "what_changes": "the site", "about": "These values are gathered from the members' own records, and the series may have further members that aren't given here. A pair of members is compared in the methods that have both. The methods disagree on it if two put it in opposite orders, each by more than any stated margin, and it's otherwise too close to tell if one is within that margin. Signs are counted likewise. A percentage is null where the mean size is within the margin. Agreement between methods doesn't show that they're right.", "quantities": [{"quantity": "the reaction energy, in eV", "methods_and_checks": ["Plane-wave PAW DFT on slabs in the DFT code, with no zero-point terms. A learned potential proposed the structures, r²SCAN+rVV10 converged them, and any other method is a single point on those. This sort of step missed our check against measurements. Against 3 measured activation energies of hydrides' and HCl's sticking on Si(001) and Ge(001), with zero-point terms added and the lowest of our mechanisms for each, r²SCAN+rVV10 was off by 0.33 eV on average (98% of their mean size), and too low in each. On the same structures the error was 0.26 eV (77%) in HSE06-D3(BJ), 0.21 eV (62%) in rev-vdW-DF2, 0.19 eV (57%) in RPBE. An apparent activation energy of sticking is only a rough measure of the saddle's energy from the gas. RPBE has no dispersion term, so can put a state that dispersion binds, as it does a large adsorbed molecule, far too high. The methods' agreement is therefore also counted without it. A value “on a cluster” is a hybrid's on the slab, corrected to the named method on a cluster that is cut from it, and so isn't independent of that hybrid's."], "members": [{"member": "at neighbouring atoms of two dimers in one row (bare Ge and bare Sn)", "note": "In RPBE another of its products lies lower. Its reaction energy is for the product in which SnCl₃ goes to the Ge atom and Cl to the Sn atom, and its other values are for a path on which SnCl₃ goes to the Sn atom and Cl to the Ge atom.", "r²SCAN+rVV10": -2.6, "HSE06-D3(BJ)": -2.88, "rev-vdW-DF2": -2.22, "RPBE": -1.25}, {"member": "at the two atoms of one dimer (bare Ge and bare Sn)", "note": "Its own record lists a doubt. ", "r²SCAN+rVV10": -2.48, "HSE06-D3(BJ)": -2.74, "rev-vdW-DF2": -2.13, "RPBE": -1.25}], "agreement": {"margin": 0.03, "all methods but RPBE": {"on_each_member's_sign": {"agree": 2, "disagree": 0}, "on_each_pair's_order": {"agree": 1, "disagree": 0}}, "all methods": {"on_each_member's_sign": {"agree": 2, "disagree": 0}, "on_each_pair's_order": {"agree": 0, "disagree": 0, "too_close_to_tell": 1}}, "HSE06-D3(BJ) against r²SCAN+rVV10": {"on_each_member's_sign": {"agree": 2, "disagree": 0}, "on_each_pair's_order": {"agree": 1, "disagree": 0}, "mean_difference": -0.27, "mean_absolute_difference_as_percent_of_the_mean_size": 10.6, "mean_absolute_difference_in_changes_between_members_as_percent_of_their_mean_size": 16.7}, "rev-vdW-DF2 against r²SCAN+rVV10": {"on_each_member's_sign": {"agree": 2, "disagree": 0}, "on_each_pair's_order": {"agree": 1, "disagree": 0}, "mean_difference": 0.365, "mean_absolute_difference_as_percent_of_the_mean_size": 14.4, "mean_absolute_difference_in_changes_between_members_as_percent_of_their_mean_size": 25.0}, "RPBE against r²SCAN+rVV10": {"on_each_member's_sign": {"agree": 2, "disagree": 0}, "on_each_pair's_order": {"agree": 0, "disagree": 0, "too_close_to_tell": 1}, "mean_difference": 1.29, "mean_absolute_difference_as_percent_of_the_mean_size": 50.8, "mean_absolute_difference_in_changes_between_members_as_percent_of_their_mean_size": 100.0}}}]}